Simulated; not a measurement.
{"formula": "InSiTe3", "space_group": "P-31m", "property": "pair of antisites", "of": {"defect": "In and Si on each other's sites", "charge": 0}, "method": {"name": "r²SCAN+rVV10 supercell, relaxed in a fixed cell", "program": "dft", "known_error": "It wasn't checked against measurement; in seven tests a larger cell changed it by up to 0.34 eV, and may change it by more where the two atoms aren't neighbours or leave their sites."}, "notes": ["Two nearby atoms of unlike elements, from among In, Si and Te, were exchanged in a supercell of 60 atoms that repeats every 12.3 Å, and all atoms were relaxed in the fixed cell.", "Only the neutral defect was calculated, though in a crystal with a gap a charged one may cost less.", "The values leave out spin–orbit coupling.", "The remaining notes are on the crystal's structure and ground state.", "Without spin–orbit coupling, a narrow gap in r²SCAN+rVV10 of a compound of Sb, Te, Hg or Tl can be too wide as well as too narrow.", "With spin–orbit coupling a gap in r²SCAN+rVV10 is usually too narrow, so it needn't be nearer the real one than the gap without."], "structure": {"cell": {"a": 7.077, "c": 7.213}, "sites": [["In", "2c", "1/3", "2/3", 0], ["Si", "2e", 0, 0, 0.1602], ["Te", "6k", 0.3388, 0, 0.2626]], "relaxed_in": "r²SCAN+rVV10", "starting_structure": "a calculated one from the Materials Project"}, "values": {"energy_to_exchange_two_nearby_atoms_eV": 1.92}, "ground_state": {"method": "r²SCAN+rVV10", "program": "dft", "energy_above_hull_meV_per_atom": 0, "magnetic_order": "none"}, "notes_on_the_results": {"notes": ["The cheapest pair is In–Si (4.25 Å), whose exchange takes 1.92 eV.", "The mean distance to the atoms that were nearest to each site goes from 3.01 to 2.81 Å with Si on In's site and from 2.46 to 2.68 Å with In on Si's site.", "The crystal's gap in r²SCAN+rVV10 is 0.65 eV, and the swap leaves no level deep in it, and no free electrons or holes.", "A learned potential (PET-OMat) gave DFT its first guesses, and found no other low minimum by pushing the atoms around this pair, leaving aside any in which it goes back. Also relaxed: In–Te (3.01 Å), 0.76 eV higher. A further pair was relaxed only with that potential, which puts Si–Te (2.51 Å) higher, though it can misrank them."]}, "run_times": {"this_property": ["The learned potential PET-OMat, relaxations of a supercell with an antisite pair (60 atoms, 3 defect positions): 50 s on 16 vCPUs (Intel Xeon).", "r²SCAN+rVV10 relaxation in a fixed cell, 3 runs (60 atoms, 9 k-points): from 4.8 min (3 steps) to 14 min (6 steps) on 16 vCPUs, summing to 26 min.", "r²SCAN+rVV10 single point, 5 runs (60 atoms): from 2.9 min (3×3×3 k-mesh) to 10 min (9 k-points, spin-polarised) on 16 vCPUs, summing to 32 min.", "r²SCAN+rVV10 single point, 2 runs (10 atoms): 11 s (162 k-points) and 20 s (54 k-points) on 4 vCPUs (AMD EPYC).", "Together these used 16 vCPU-hours.", "Its runs, timed or not, include those on the perfect crystal."]}}